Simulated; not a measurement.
{"formula": "InSbS", "space_group": "C2/m", "property": "point defect", "of": {"defect": "Cl on S's site"}, "method": {"name": "HSE06 supercell at one k-point, with the atoms held where r²SCAN+rVV10 left them after a search in PBEsol, and corrected for its size", "program": "VASP 6.6.1, with our DFT code for the band gap and the permittivities, and pydefect 0.10.1 for the correction", "known_error": "Twenty donors' levels were 0.13 eV from measured ones on average, but the eight deeper than 0.1 eV were 0.3 off and the worst 1.2."}, "notes": ["Charges from +1 to −3 were calculated, in a supercell of 48 atoms whose images lie 11.2 Å apart. There, at one mean-value k-point, away from Γ, VASP relaxed 19 defect structures with PBEsol, and then, with r²SCAN+rVV10, the best at each charge that the defect held. A relaxation stops, often at its first step in the second functional, once it is predicted to gain under 4 meV more in the first or 8 meV in the second, and that gain is counted. One that runs out of steps may have up to 50 meV left. The size correction (after Kumagai and Oba) uses a static permittivity of 7.8 to 12.8 by axis.", "Only the nearest neighbours are listed, so longer bonds may be left out.", "The remaining notes are on the crystal's structure and ground state.", "Without spin–orbit coupling, a narrow gap in r²SCAN+rVV10 of a compound of Sb, Te, Hg or Tl can be too wide as well as too narrow."], "caution": "The crystal's structure or ground state is in some doubt; see the notes after the results.", "structure": {"cell": {"a": 12.235, "b": 3.984, "c": 7.87, "beta": 112.81}, "sites": [["In", "4i", 0.176, 0, 0.1063], ["Sb", "4i", 0.1584, 0, 0.448], ["S", "4i", 0.3891, 0, 0.1122]], "relaxed_in": "r²SCAN+rVV10", "starting_structure": "a calculated one from the Alexandria database"}, "values": {"host_band_gap_eV": 1.41, "stable_charges": [1, -1], "further_charges_may_be_stable": true, "transition_levels": [{"charges": "+1/-1", "above_valence_band_eV": 1.13, "below_conduction_band_eV": 0.28}]}, "ground_state": {"method": "r²SCAN+rVV10", "program": "our DFT code", "energy_above_hull_meV_per_atom": 57, "magnetic_order": "none"}, "notes_on_the_results": {"notes": ["VASP then ran HSE06 on five of the defect's structures and on the perfect cell, with the atoms held. Those are the states that were stable in r²SCAN or might become so, and the hybrid hasn't tested any other charge. The valence-band top is the perfect cell's highest level, moved by r²SCAN's step from its k-point to the true top, and the gap of 1.4 eV is HSE06's by our DFT code. These values leave out spin–orbit coupling, which narrows the ground state's gap by 0.06 eV.", "As the Fermi level rises through the gap, the defect's charge goes from +1 to −1. (+1/−1) lies 1.13 eV above the valence-band top and 0.28 eV below the conduction-band bottom. It takes more than one electron at once, but there the charge 0 lies 0.07 eV higher, so near that a negative U isn't shown.", "Counting from the valence-band top, the study from r²SCAN+rVV10's energies, in the same gap, has (+1/−1) at 1.01 eV.", "At a charge of +1, it has 3 In at 2.69 to 2.75 Å, where S had 3 In at 2.55 to 2.59 Å. At a charge of −1, it has 3 In at 2.61 to 3.15 Å, where S had 3 In at 2.55 to 2.59 Å, and lies 0.5 Å off the site.", "The remaining notes are on the crystal's structure and ground state.", "The crystal lies 57 meV per atom above another structure of this formula, one from our own calculations in space group Pnma."]}, "run_times": {"this_property": ["Our DFT code, r²SCAN single point, 2 runs (6 atoms): 3 s (60 k-points) and 10 s (240 k-points) on 4 vCPUs.", "Our DFT code, r²SCAN single point with band energies (6 atoms, 60 k-points, bands at 114 k-points): 4 s on 16 vCPUs (AMD EPYC).", "Our DFT code, r²SCAN single point with band energies, 4 runs (6 atoms): from 3 s (60 k-points, bands at 11 k-points) to 12 s (108 k-points, bands at 4 k-points) on 4 vCPUs, summing to 24 s.", "Our DFT code, HSE06 single point with band energies (6 atoms, 108 k-points, bands at 5 k-points): 82 s on 16 vCPUs (AMD EPYC).", "Our DFT code, r²SCAN DFPT Γ-point phonons, permittivity and Born charges with their ground state (6 atoms, 108 k-points, further k-points of its own for the field's response): 32 s on 16 vCPUs (AMD EPYC).", "pydefect, finite-size charge corrections, 24 runs: 2 to 4 s each on 4 vCPUs, summing to 56 s.", "Its runs, timed or not, include those on the perfect crystal, and the semilocal search for the defect's structures."]}}